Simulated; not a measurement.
{"formula": "Cs3Na2I3Br2", "space_group": "I4/mmm", "property": "orbital make-up of the electronic states", "method": {"name": "r²SCAN+rVV10, with Löwdin's projections of the states", "program": "our DFT code", "known_error": "In our tests on 61 crystals, our DFT code and VASP agreed within 0.05 eV on a centre and 1 point on a share nine times in ten, but another choice of orbitals often changes a share by 10 to 60% of itself, and typically moves a centre by 0.1 eV, or by 0.3 for an early metal's d and 0.7 for a metal's p."}, "notes": ["Our DFT code projects the states on free atoms' orbitals, made orthogonal by Löwdin's method, and our own script averages over energy, so counts and shares are approximate.", "A shell's centre is the mean energy of the middle 80% of its filled states, over all its element's atoms, and its marks are the means around their 10% and 90% points. Its count includes its share of the bonds, so a formally empty shell has one too.", "Energies are from the valence-band top, and states are counted down to −17 eV. A shell may have gaps between its marks, so its centre is a mean and needn't be a level. Weight in a distant band can pull a mark far out, and the centre too.", "The shares of the highest filled and the lowest empty state are means over any states that are degenerate with them. Those within 0.3 eV can differ, since a flatter band nearby can outweigh that state.", "The empty d shell of Cs isn't projected on, so the other atoms' shares take in part of that weight.", "These states are calculated without spin–orbit coupling, which would split Br 4p, Cs 5p and I 5p.", "The remaining notes are on the crystal's structure and ground state.", "The gap of a halide in r²SCAN+rVV10 is typically 25 to 35% too narrow, by our tests.", "With spin–orbit coupling a gap in r²SCAN+rVV10 is usually too narrow, so it needn't be nearer the real one than the gap without."], "caution": "Some of these results are doubtful; see the notes after them.", "structure": {"cell": {"a": 5.483, "c": 29.711}, "sites": [["Cs", "2a", 0, 0, 0], ["Cs", "4e", 0, 0, 0.3634], ["Na", "4e", 0, 0, 0.2245], ["I", "2b", 0, 0, 0.5], ["I", "4e", 0, 0, 0.1241], ["Br", "4d", 0, 0.5, 0.25]], "relaxed_in": "r²SCAN+rVV10", "starting_structure": "a calculated one from the Alexandria database"}, "values": {"filled_shells": {"Cs 5p": {"electrons_per_atom": 6.0, "centre_eV": -7.17, "lower_mark_eV": -7.4, "upper_mark_eV": -6.8}, "I 5p": {"electrons_per_atom": 5.7, "centre_eV": -0.57, "lower_mark_eV": -1.0, "upper_mark_eV": -0.2}, "Br 4p": {"electrons_per_atom": 5.8, "centre_eV": -1.55, "lower_mark_eV": -2.4, "upper_mark_eV": -0.8}}, "shares_within_0.3_eV_of_the_valence_band_top_percent": {"I 5p": 97, "the rest": 3}, "shares_within_0.3_eV_of_the_conduction_band_bottom_percent": {"I 5p": 2, "Br 4p": 1, "the rest": 98}, "shares_of_the_highest_filled_state_percent": {"I 5p": 98, "the rest": 2}, "shares_of_the_lowest_empty_state_percent": {"the rest": 100}}, "ground_state": {"method": "r²SCAN+rVV10", "program": "our DFT code", "energy_above_hull_meV_per_atom": 61, "magnetic_order": "none"}, "notes_on_the_results": {"notes": ["The highest energy at which Cs 5p holds most of the states is −6.74 eV, and the next band begins 4.00 eV above that.", "The rest of the states lies in shells that aren't named, such as most elements' outer s, or in no orbital, as between the atoms. At the conduction-band bottom it is so large that the named shells are a poor description. Most metals' empty p shells aren't projected on, so their neighbours' counts and shares take in part of that weight."]}, "run_times": {"this_property": ["Our DFT code, r²SCAN+rVV10 single point with density of states (10 atoms, 5×5×5 k-mesh, 11×11×11 k-mesh for the density of states): 22 s on 16 vCPUs (Intel Xeon)."]}}